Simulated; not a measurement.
{"formula": "TlInPuCl6", "space_group": "Pc", "property": "relaxed structure and formation energy", "method": {"name": "r²SCAN+U (U = 1 eV on Pu)", "program": "dft", "known_error": "On 18 oxides and halides of Np and Pu in our tests, each left out of the fit of its elements' energies, it missed measured formation enthalpies by 0.04 eV per atom on average, but, partly against estimated enthalpies, it put some halides 0.05 to 0.27 too low."}, "notes": ["A learned potential took the relaxation's first steps, and DFT finished it. No distortion of lower symmetry was looked for, except any that an order of spins or orbitals brings, so the crystal may be unstable against one.", "The values with spin–orbit coupling rest on a further run, with no atom moved and the spins started along c. All the others leave it out.", "The hull is built from a list of measured and predicted phases of these elements, in the same method. Most of those were relaxed by a learned potential and then loosely by DFT, which in a few left the potential's cell as it was.", "The energies of the metals with a U, and of O₂, F₂ and Cl₂, each have a shift that is fitted to measured formation enthalpies.", "The density takes Pu's mass number as 244.", "A label such as Cl1 counts that element's sites, in the structure's order.", "The formation energy is relative to hcp Tl, tetragonal In, Pu's fitted energy and Cl₂'s fitted energy.", "Our list of phases has no other structure of this formula, so none was compared.", "The moments on plutonium are the spins alone, without the orbital moment, which opposes the spin and is usually as large or larger. The real moments on plutonium, and their order, may be quite different, or they may vanish.", "Plutonium has no stable isotope, so this crystal is radioactive.", "The formation energy isn't corrected for spin–orbit coupling.", "In our tests on NpO₂ and PuO₂, the gap in r²SCAN+U was 0.9 to 1.4 eV too narrow (against the measured gaps in McCleskey et al., J. Appl. Phys. 113, 013515, 2013).", "r²SCAN+U can choose the wrong magnetic order, or give one to a crystal that really has none."], "caution": "Some of these results are doubtful; see the notes after them.", "values": {"formation_energy_eV_per_atom": -1.64, "energy_above_hull_meV_per_atom": 155, "band_gap_eV": 1.05, "gap_is_direct": false, "least_direct_gap_eV": 1.08, "density_g_per_cm3": 4.81, "volume_Å3_per_atom": 29.79, "magnetic_order": "ferromagnetic", "kind_of_order_is_decided_in_this_method": false, "net_moment_μB_per_formula_unit": 4.0, "band_gap_with_spin_orbit_eV": 1.18, "dimensions_of_bonding": 3, "is_polar": true, "nearest_neighbours_Å": {"Pu–Cl": 2.61, "In–Cl": 3.21, "Tl–Cl": 3.21}, "neighbours": {"Tl": "9 Cl at 3.21 to 3.66 Å [2 more Cl at 4.05 Å]", "In": "10 Cl (6 at 3.21 to 3.32 and 4 at 3.81 to 4.06 Å) [1 more Cl at 4.11 Å]", "Pu": "6 Cl (4 at 2.61 and 2 at 2.62 Å) [PuCl₆ octahedron, angles 83 to 96°]", "Cl1": "1 Pu at 2.62 Å, 1 Tl at 3.23 Å and 2 In at 3.27 and 3.81 Å", "Cl2, Cl5 and Cl6": "1 Pu at 2.61 Å, 1 In at 3.21 to 3.32 Å and 2 Tl at 3.46 to 3.66 Å", "Cl3 and Cl4": "1 Pu at 2.61 to 2.62 Å, 1 Tl at 3.21 to 3.28 Å and 1 In at 3.27 Å"}, "lowest_mixture_of_other_formulas": [{"formula": "TlInCl3", "space_group": "P-3", "share_of_atoms": 0.556, "formation_energy_eV_per_atom": -1.263, "structure_is_by_analogy": true}, {"formula": "PuCl3", "space_group": "P6_3/m", "share_of_atoms": 0.444, "formation_energy_eV_per_atom": -2.461, "structure_is_from": "the Materials Project"}], "energy_above_that_mixture_meV_per_atom": 155}, "structure": {"cell": {"a": 7.32, "b": 5.755, "c": 14.553, "beta": 118.99}, "sites": [["Tl", "2a", 0, 0.0007, 0], ["In", "2a", 0.32, 0.4333, 0.8295], ["Pu", "2a", 0.6634, 0.2478, 0.1661], ["Cl", "2a", 0.0045, 0.0093, 0.2792], ["Cl", "2a", 0.3201, 0.4785, 0.049], ["Cl", "2a", 0.4311, 0.0043, 0.7178], ["Cl", "2a", 0.5472, 0.0059, 0.9944], ["Cl", "2a", 0.7765, 0.4887, 0.3368], ["Cl", "2a", 0.896, 0.4932, 0.1125]], "relaxed_in": "r²SCAN+U (U = 1 eV on Pu)", "before_relaxation": {"source": "a calculated one from the Alexandria database", "space_group": "P4_2nm", "cell": {"a": 6.993, "c": 13.432}, "sites": [["Tl", "2a", 0, 0, 0], ["In", "2a", 0, 0, 0.3322], ["Pu", "2a", 0, 0, 0.6655], ["Cl", "4c", 0.1764, 0.1764, 0.519], ["Cl", "4c", 0.1853, 0.1853, 0.8052], ["Cl", "4c", 0.2362, 0.2362, 0.1695]]}}, "notes_on_the_results": {"notes": ["The lowest orders that were compared lie within 1 meV per magnetic atom of each other, so in this method the crystal would order only below about 10 K, if at all, unless other pairs of spins couple more strongly.", "The crystal's relaxation moved far from the starting structure.", "The crystal's relaxation began in space group P4_2nm with 18 atoms in the primitive cell, and didn't keep that symmetry.", "Through its 9 Cl, Tl shares faces with 2 Tl and 2 In, edges with 4 In and 3 Pu, and corners with 3 Pu. Through its 10 Cl, In shares faces with 2 Tl, 2 In and 1 Pu, edges with 4 Tl and 2 Pu, and corners with 2 In and 3 Pu. Through its 6 Cl, Pu shares a face with 1 In, edges with 3 Tl and 2 In, and corners with 3 Tl and 3 In.", "The magnetic order is undecided, since the lowest states are too close to rank with confidence.", "Occupations of the f shells' natural orbitals, out of 1 for each spin, with U = 1 eV on Pu: Pu, majority 0.99 × 4, 0.21, 0.19, 0.09 and minority 0.12, 0.11, 0.09, 0.04, 0.03 × 2, 0.00. These 5f orbitals are found without spin–orbit coupling, which would mix them, so the real states are combinations of them.", "The electrons with a U may settle in several states, and this is the lowest that a search found in this cell. The orbitals with a U have less symmetry than the starting structure, and the atoms were free to follow. An order of f orbitals can distort a crystal far more here than it really does.", "The band gap is indirect, from the zone-boundary point k = (0.5, 0, 0) to a point near k = (0.5, 0.37, 0). Both edges of the gap belong to the majority spin. The least direct gap within one spin lies at the zone-boundary point k = (0.5, 0, 0). Here k is in the reciprocal axes of the conventional cell."]}, "run_times": {"relaxation_and_ground_state": ["The learned potential PET-OMat, first guess at the structure, which DFT may not use (18 atoms): 14 s on 4 vCPUs (AMD EPYC).", "r²SCAN+U single point, 23 runs (spin-polarised): from 21 s (18 atoms, 12 k-points, light settings) to 3.1 min (36 atoms, 9 k-points, light settings) on 4 vCPUs, summing to 30 min.", "r²SCAN+U single point, 23 runs (spin-polarised): from 15 s (36 atoms, 9 k-points, light settings) to 38 min (36 atoms, 16 k-points, light settings) on 16 vCPUs, summing to 99 min.", "r²SCAN+U search for the lowest filling of the orbitals, 3 runs (18 atoms, spin-polarised, light settings): from 19 s (6 k-points) to 8.3 min (8 k-points) on 4 vCPUs, summing to 9.4 min.", "r²SCAN+U relaxation, 9 runs (spin-polarised): from 97 s (18 atoms, 64 k-points, 2 steps) to 26 min (18 atoms, 36 k-points, 24 steps) on 16 vCPUs (Intel Xeon), summing to 62 min.", "r²SCAN+U relaxation, 3 runs (36 atoms, 32 k-points, spin-polarised): from 9.0 min (2 steps) to 2.3 h (24 steps) on 32 vCPUs, summing to 2.8 h.", "r²SCAN+U relaxation, with its SCF unconverged, 6 runs (spin-polarised): from 6.5 min (18 atoms, 36 k-points, 9 steps) to 27 min (18 atoms, 36 k-points, 8 steps) on 16 vCPUs, summing to 92 min.", "r²SCAN+U single point with band energies, 3 runs (18 atoms, spin-polarised): from 45 s (12 k-points, bands at 16 k-points) to 2.2 min (80 k-points, bands at 52 k-points) on 16 vCPUs (Intel Xeon), summing to 5.2 min.", "r²SCAN+U+SOC single point with band energies, 2 runs (18 atoms, 12 k-points): 11 min (bands at 16 k-points) and 44 min (with a search for the band edges over many further k-points) on 16 vCPUs.", "Together these used 176 vCPU-hours."]}}